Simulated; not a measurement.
{"formula": "CaPt2", "space_group": "Fd-3m", "property": "surface energy and work function", "of": {"face": "(1 0 0)", "termination": "half a plane of Ca, with 2 Pt at 0.96 Å beneath it as cut"}, "method": {"name": "r²SCAN on a slab", "program": "dft", "known_error": "In our r²SCAN tests, work functions were 0.2 eV too low on average and up to 0.7 (37 faces of 16 crystals), and five elements' mean surface energies within 21% of measurement; compounds' are untested."}, "notes": ["The surface stress is rough: in our test on one face of a metal, it went from 0.8 to 1.9 N/m with the mesh and the thickness.", "The cut leaves half of one plane on each side, and a face that ends in a whole plane can have very different values.", "The cut breaks 34.2 Ca–Pt (3.17 Å), 13.7 Pt–Pt (2.71 Å) and 6.8 Ca–Ca (3.31 Å) bonds per nm², for the two new faces together.", "The slab is bare and stoichiometric. A learned potential (PET-OMat) chose its cut and starting positions, from which r²SCAN relaxed it. A reconstruction may have been missed, and no other thickness was tried.", "The values leave out spin–orbit coupling."], "values": {"surface_energy_J_per_m2": 1.38, "work_function_eV": 3.49, "tensile_surface_stress_averaged_over_directions_N_per_m": 1.5, "outer_atoms_move_out_from_slab_middle_A": {"Ca": -0.19}}, "structure": {"origin_choice": 2, "cell": {"a": 7.652}, "sites": [["Ca", "8a", 0.125, 0.125, 0.125], ["Pt", "16d", 0.5, 0.5, 0.5]], "relaxed_in": "r²SCAN", "starting_structure": "a calculated one from the Materials Project", "slab": {"atoms": 48, "thickness_A": 15.3, "surface_cell": {"a": 7.65, "b": 7.65, "gamma": 90.0}}}, "ground_state": {"method": "r²SCAN", "program": "dft", "energy_above_hull_meV_per_atom": 0, "magnetic_order": "none"}, "notes_on_the_results": {"notes": ["Another cut of this face gives 1.48 J/m², as the mean of its two sides.", "Another cut of this face gives 1.43 J/m²."]}, "run_times": {"this_property": ["The learned potential PET-OMat, first guess at the structure, which DFT may not use (6 atoms): 10 s on 4 vCPUs (Intel Xeon).", "The learned potential PET-OMat, screening and relaxations of candidate slabs, 3 runs (at most 112 atoms): from 34 s (1 face) to 1.9 min (7 faces) on 16 vCPUs (Intel Xeon), summing to 3.0 min.", "r²SCAN relaxation in a fixed cell, 3 runs (cell with vacuum): from 4 s (24 atoms, 49 k-points, 4 steps) to 5 s (48 atoms, 28 k-points, 6 steps) on one H100 GPU, summing to 14 s.", "r²SCAN relaxation in a fixed cell, 4 runs (cell with vacuum): from 35 s (30 atoms, 35 k-points, 4 steps) to 72 s (30 atoms, 35 k-points, 5 steps) on 16 vCPUs (AMD EPYC), summing to 3.5 min.", "r²SCAN single point, 7 runs: from 26 s (6 atoms, 1,500 k-points) to 3.1 min (48 atoms, 64 k-points, cell with vacuum) on 4 vCPUs, summing to 9.3 min.", "r²SCAN single point (48 atoms, 60 k-points, cell with vacuum): 5 s on one H100 GPU.", "r²SCAN single point, 5 runs: from 40 s (12 atoms, 850 k-points) to 1.8 min (30 atoms, 80 k-points, cell with vacuum) on 16 vCPUs (AMD EPYC), summing to 5.8 min.", "Together these used 3.9 vCPU-hours and 19 s of an H100.", "These runs were for 7 cuts of its faces together."]}}